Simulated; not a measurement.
{"formula": "La4Al2O9", "space_group": "P2_1/c", "property": "point defect", "of": {"defect": "Mg on La's site", "site": ["La", "4e", 0.4721, 0.5811, 0.188]}, "method": {"name": "r²SCAN supercell at one k-point, searched from several starting structures in PBEsol, corrected for its size, and set against HSE06's band edges", "program": "VASP 6.6.1, with our DFT code for the band edges and the permittivity, and pydefect 0.10.1 for the correction", "known_error": "Twenty-four acceptors' levels were 0.26 eV from measured ones on average, and mostly too deep, and localised holes were up to 0.8 eV too deep; formation energies were 0.5 eV off for Schottky and Frenkel pairs, nearly all in halides, and a like calculation of neutral oxygen vacancies was 0.8 eV off."}, "notes": ["The remaining notes are on the crystal's structure and ground state.", "The gap in r²SCAN is typically 20 to 30% too narrow, by our tests."], "caution": "Some of these results are doubtful; see the notes after them.", "values": {"host_band_gap_eV": 5.71, "stable_charges": null, "transition_levels": [{"charges": "+2/+1", "above_valence_band_eV": null, "below_conduction_band_eV": null}, {"charges": "+1/0", "above_valence_band_eV": null, "below_conduction_band_eV": null}, {"charges": "0/-1", "above_valence_band_eV": 1.36, "below_conduction_band_eV": 4.35, "kind": "hole localised at the defect"}], "formation_energy_with_fermi_level_at_valence_band_top_eV": {"+2": 2.21, "+1": null, "0": 2.96, "-1": 4.33}, "formation_energy_with_fermi_level_in_mid_gap_eV": 1.47, "growth_for_these_energies": {"favours_the_defect": "most", "chemical_potentials_from_elements_at_0_K_eV": {"Mg": -4.85, "La": -7.56}, "in_equilibrium_with": ["the phases into which the crystal would decompose, in its place", "O₂ gas at 1000 K and 1 bar", "solid La₂O₃ from the Materials Project", "solid MgO from the Materials Project"]}, "unpaired_electrons": {"+2": 1, "+1": 0, "0": 1, "-1": 0}, "capture_of_a_carrier": {"charge_before": 0, "captures": "electron", "zero_phonon_line_eV": 4.35, "relaxation_energy_eV": 1.51, "mean_phonon_energy_meV": 51, "huang_rhys_factor": 29.5, "classical_barrier_to_nonradiative_capture_eV": 1.35, "emission_peak_if_radiative_eV": 2.85, "emission_width_at_300_K_eV": 0.75}}, "structure": {"cell": {"a": 7.946, "b": 11.087, "c": 11.449, "beta": 109.82}, "sites": [["La", "4e", 0.0246, 0.0943, 0.2922], ["La", "4e", 0.1667, 0.6256, 0.5737], ["La", "4e", 0.3369, 0.1262, 0.9173], ["La", "4e", 0.4721, 0.5811, 0.188], ["Al", "4e", 0.1503, 0.1937, 0.6229], ["Al", "4e", 0.2721, 0.6957, 0.8689], ["O", "4e", 0.0633, 0.7392, 0.8778], ["O", "4e", 0.0703, 0.0079, 0.8981], ["O", "4e", 0.1374, 0.2284, 0.4708], ["O", "4e", 0.2029, 0.0445, 0.6748], ["O", "4e", 0.2694, 0.7172, 0.2388], ["O", "4e", 0.281, 0.2156, 0.2471], ["O", "4e", 0.279, 0.5443, 0.8268], ["O", "4e", 0.4146, 0.7336, 0.0172], ["O", "4e", 0.4252, 0, 0.1064]], "relaxed_in": "r²SCAN", "starting_structure": "a calculated one from the Materials Project"}, "ground_state": {"method": "r²SCAN", "program": "our DFT code", "energy_above_hull_meV_per_atom": 12, "magnetic_order": "none"}, "notes_on_the_results": {"notes": ["Charges from +3 to −1 were calculated, in a supercell of 120 atoms whose images lie 11.5 Å apart. There, at one mean-value k-point, away from Γ, VASP relaxed 17 defect structures with PBEsol, and then, with r²SCAN, the best at each charge that the defect held. A relaxation stops, often at its first step in the second functional, once it is predicted to gain under 4 meV more in the first or 8 meV in the second, and that gain is counted. One that runs out of steps may have up to 50 meV left. The size correction (after Kumagai and Oba) uses a static permittivity of 13.2 to 17.8 by axis. Of three sites it is on the one that is lowest at a charge of −1, by 0.02 and 0.11 eV in PBEsol. Its other charges were started only there, and on another site its levels may differ. Of the four sites that La has, only three were calculated.", "Aligned by the mean electrostatic potential, HSE06's valence-band top lies 0.71 eV below r²SCAN's, and its conduction-band bottom 0.25 eV above r²SCAN's, whose gap is 4.76 eV with the supercell's settings. Unless it is said below, a deep level stays put while those edges move, so its depth changes by that edge's shift.", "The charges' crossing (+2/−1) lies 0.70 eV above the valence-band top. At the level (0/−1) the hole is localised on a single O (one with 1 Al, 2 La and 1 Mg neighbours). Its energy is taken from the orbital that it empties, in the distorted cell with that orbital filled, since r²SCAN would spread it out, and moves with the valence-band top from r²SCAN to HSE06.", "At a charge of −1, it has 4 O at 1.98 to 2.67 Å, where La had 6 O at 2.37 to 2.51 Å (of which 2 O are now 2.75 to 2.91 Å away), and lies 0.6 Å off the site. At a charge of +2, with one unpaired electron and 76% of the atoms' spin on two O, it has 4 O at 1.96 to 2.10 Å, where La had 6 O at 2.37 to 2.51 Å (of which 2 O are now 2.97 to 3.15 Å away), and lies 0.7 Å off the site, and one O atom has moved 1.9 Å off its site, and two O have formed a bond of 1.37 Å. At a charge of 0 the defect has the localised hole. 78% of its orbital is on one O, with 7% on another O nearby. The first O's bond to Al, of 1.76 Å, lengthens by 0.06 Å, its bond to Mg, of 1.98 Å, lengthens by 0.14 Å, and its 2 bonds to La, of 2.55 to 2.64 Å, lengthen by 0.47 Å. The O moves 0.43 Å relative to those neighbours.", "These energies put the crystal 12 meV per atom above its competing phases of other formulas, which is within the functional's error, so it is taken as level with them, which narrows the chemical potentials' range or fixes them.", "At a charge of 0 the defect can capture an electron from the conduction-band bottom, which frees 4.35 eV. The atoms then move, by 5.1 amu^½ Å in mass-weighted distance, and give 1.51 eV to phonons, so the emission peaks at 2.85 eV. Of that relaxation, 0.34 eV is the correction for the cell's size, mostly for the ions' polarisation beyond it. The motion and its forces are only those within the cell. By the forces that set off that motion, the phonons' mean energy is 51 meV, and so the Huang–Rhys factor is 29. That makes the band 0.65 eV wide at half its height in the cold, and 0.75 eV at 300 K. The two states' parabolas cross 1.3 eV up, which is the classical barrier to capture without light. Any error in HSE06's gap passes into these energies. Stiff modes rule the phonons' mean energy, so the Huang–Rhys factor is a lower bound. In our tests in GaN, this method's emission peaks were 0.15 to 0.9 eV too low.", "Much of the conduction-band bottom lies on La, whose 4f levels r²SCAN misplaces, so the defect's levels are less sure than usual.", "The closed shell at a charge of +1 came out unstable beside a stable open one, from whose structure it wasn't started. So a lower form or spin of it may have been missed, and its energy and levels aren't settled. By this method a hole also traps itself in the perfect crystal, by 0.65 eV, so no more than the rest of its depth binds it to the defect.", "These numbers aren't settled, and are only for information. The charges that came out stable are +2, 0 and −1. With the Fermi level at the valence-band top, the formation energy came out at 3.03 eV at a charge of +1. Counted from the valence-band top, the runs put the level (+2/0) at 0.38 eV.", "O₂ is taken as no richer than at 1000 K and 1 bar, and all else is at 0 K. With the Fermi level less than 1.39 eV below the conduction-band bottom its energy is below zero, so it would form until it had pushed the Fermi level back.", "Its structure at a charge of +1 isn't described here, and may differ by bonds that are broken or made. Only the nearest neighbours are listed, so longer bonds may be left out. HSE06 often makes so wide a gap too narrow, by a few tenths of an eV or, in the widest, by over 2 eV, so levels may lie further from one edge or both than is given, and one just inside the true gap may be missed. The edges' error also passes into the formation energies of charged states, and of those with a shallow or localised carrier."]}, "run_times": {"this_property": ["Our DFT code, r²SCAN single point (60 atoms, 12 k-points): 15 s on 16 vCPUs (AMD EPYC).", "Our DFT code, HSE06 single point with band energies (60 atoms, 6 k-points, bands at 1 k-point): 7.9 min on 32 vCPUs (AMD EPYC).", "Our DFT code, r²SCAN single point with band energies (60 atoms, 24 k-points, bands at 4 k-points): 22 s on 16 vCPUs (AMD EPYC).", "Our DFT code, r²SCAN DFPT Γ-point phonons, permittivity and Born charges with their ground state (60 atoms, 12 k-points, further k-points of its own for the field's response): 6.8 min on 16 vCPUs (AMD EPYC).", "pydefect, finite-size charge corrections, 27 runs: 2 to 6 s each on 4 vCPUs, summing to 77 s.", "Its runs, timed or not, include those on the perfect crystal, and any on an element, but not those behind its hull of competing phases."]}}